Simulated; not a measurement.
{"formula": "Y2RhSi2", "space_group": "C2/m", "property": "dilute substitutional solute", "of": {"solute": "Zn"}, "method": {"name": "r²SCAN supercell, relaxed in a fixed cell and corrected for its strain", "program": "dft", "known_error": "In pure non-magnetic metals, plain r²SCAN missed 22 measured heats of solution by 0.13 eV on average and up to 0.5, 32 changes of volume by 0.6 Å³ and up to 3.8, with transition metals' the worst, and 18 bindings with a vacancy by 0.07 eV and up to 0.2, and all three heats at saturation were 0.3 to 0.7 eV too high; no compound was checked; no magnet was checked in this functional."}, "notes": ["One atom of Zn took the place of one of Si or Rh or Y in a ferromagnetic supercell of 50 atoms that repeats every 10.1 Å, and the atoms were relaxed in the fixed cell. Each of five unlike sites was calculated.", "An element's sites are numbered in the order in which the structure lists them.", "The remaining notes are on the crystal's structure and ground state.", "r²SCAN can give a metal moments that are too large, or that the real one lacks, and can choose the wrong order."], "values": {"replaces": "Si", "site": ["Si", "4i", 0.3576, 0, 0.9352], "heat_of_solution_from_its_element_eV": -0.25, "chemical_potential_of_the_replaced_atom_for_that_heat_from_its_element_eV": -1.41, "heat_of_solution_at_saturation_eV": 0.22, "change_of_volume_Å3_per_solute_atom": 3.3}, "structure": {"cell": {"a": 10.627, "b": 4.199, "c": 10.063, "beta": 119.04}, "sites": [["Y", "4i", 0.0031, 0, 0.1776], ["Y", "4i", 0.1861, 0, 0.6043], ["Rh", "4i", 0.2714, 0, 0.1205], ["Si", "4i", 0.3576, 0, 0.9352], ["Si", "4i", 0.4943, 0, 0.6231]], "relaxed_in": "r²SCAN", "starting_structure": "a calculated one from the Materials Project"}, "ground_state": {"method": "r²SCAN", "program": "dft", "energy_above_hull_meV_per_atom": 0, "magnetic_order": "ferromagnetic"}, "notes_on_the_results": {"notes": ["Its heat of solution on Si1 is −0.25 eV, counted from hcp Zn (space group P6_3/mmc), so dissolving it gives off heat. That is for the growth of the host that favours the solute most, with a chemical potential, counted from the element at 0 K, of −1.41 eV for Si, in equilibrium with solid Y₅Si₃ from the Materials Project and solid Y₄Rh₄Si₃ (structure by analogy). The heat would be −0.17 eV on Si2, 0.16 eV on Rh, 1.85 eV on Y1 and 1.86 eV on Y2, in the growth that favours each. So those differences needn't be site preferences. The Zn prefers the site of Si1 to that of Rh by 0.44 eV where the host is grown poorest in Si, the site of Si1 to that of Rh by 0.38 eV where it is poorest in Rh, and the site of Si1 to that of Rh by 0.03 eV where it is poorest in Y. At saturation the heat on Si1 is 0.22 eV, with chemical potentials, counted from the elements at 0 K, of −0.48 eV for Zn and −1.41 eV for Si, in equilibrium with solid YZn₂ (structure by analogy), solid Y₅Si₃ from the Materials Project and solid Y₄Rh₄Si₃ (structure by analogy). That heat depends on how stable solid YZn₂ and solid Y₄Rh₄Si₃ really are, for which only a predicted structure was used. The higher the heat at saturation, the less dissolves.", "With the Zn on Si1, relaxing moves the nearest atoms: 3 Rh by 0.12 Å outwards on average; 1 Si by 0.04 Å outwards. The Zn ends 0.03 Å off the site, and as nearest neighbours has 3 Rh at 2.54 to 2.59 Å, 1 Si at 2.66 Å and 3 Y at 2.93 to 2.98 Å. By the cell's stress and the host's bulk modulus, each atom of Zn would swell the crystal by 3.3 Å³, or 17% of a mean atom's volume. The Zn has next to no moment. It changes the crystal's net moment by −0.32 μB.", "On Si2 the Zn would change the volume by +3.4 Å³, and has 1 Si at 2.52 Å, 1 Rh at 2.72 Å and 6 Y at 2.91 to 3.02 Å. On Rh it would change the volume by +1.4 Å³, and has 4 Si at 2.49 to 2.64 Å. On Y1 it would change the volume by −9.2 Å³, and has 4 Rh at 2.82 to 3.25 Å and 7 Si at 2.82 to 3.30 Å. On Y2 it would change the volume by −5.4 Å³, ends 0.66 Å off the site, and has 3 Si at 2.53 to 2.69 Å and 2 Rh at 2.84 Å.", "No site between the atoms was calculated. Each cell was relaxed again after the Zn had been pushed 0.3 Å off its place, so that no symmetry could hold it. That gained no more than 0.02 eV. A lower form may still have been missed. Zero-point motion and the entropy of vibrations are left out."]}, "run_times": {"this_property": ["Choice of a supercell: 2 s on 16 vCPUs (Intel Xeon).", "r²SCAN single point, 8 runs (spin-polarised): from 82 s (10 atoms, 840 k-points) to 4.5 min (50 atoms, 168 k-points) on 16 vCPUs, summing to 25 min.", "r²SCAN relaxation in a fixed cell, 15 runs (50 atoms, 16 k-points, spin-polarised): from 45 s (4 steps) to 1.9 min (7 steps) on 16 vCPUs, summing to 19 min.", "Together these used 12 vCPU-hours.", "Its runs, timed or not, include those on the perfect crystal, but not any shared ones behind its elements' energies and its competing phases."]}}